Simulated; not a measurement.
{"film": "amorphous In–Zn oxide (In:Zn = 5:1)", "defect": "one added H", "method": "Plane-wave PAW DFT in VASP 6.6.1, with the potentials In_d, Ga_d_GW, Zn, O and H, at 450 eV, in a periodic amorphous cell of about 72 metal atoms, made self-consistent at the one k-point (¼, ¼, ¼). Each run begins with a rough one in PBEsol, which in a charged cell gives a BRMIX warning, as it starts from neutral atoms. Every run is a single point at a structure that r²SCAN relaxed in our DFT code, in a cell that a learned potential had quenched. A defect's structure is a minimum from a search about one site. It needn't be the lowest there, nor its charge the stable one. The cell has one defect for about 100 O, and a uniform background cancels any charge. Its O are matched to the perfect film's by the least movement, which also names any vacant site, and a distance from the defect is from the nearest of that site and its H. The O K edge is the absorption of X-rays by one O's 1s electron, in the dipole approximation, as the mean of three polarisations. The cell is made self-consistent, without spin, with a whole 1s electron or half of one taken from that O and from the cell, in the meta-GGA r²SCAN or LAK. With that density held, the empty levels are found at four special k-points. A line's energy is its level, plus the cost in total energy of the whole hole in the same functional, plus one constant for each method, which puts crystalline ZnO's highest peak at 537.6 eV, the median of seven published spectra, which span 1.1 eV. Lines are Gaussians, 1 eV wide at half height, and there are no vibrations or excitations of a second electron. Everything is for 528 to 548 eV. The edge is where the cross-section first reaches 0.25 Mb, the mean energy is weighted by it, and a peak is a maximum that stands out by 3% of the highest. An initial-state shift is the depth of r²SCAN's 1s level with no hole, less the mean in the perfect cell. For that, the levels of the half of the atoms that lie furthest from the defect are aligned with the perfect cell's. The O is the hydroxyl's, or at a vacancy the one within 4 Å whose level the vacancy changes most, up or down. It's compared with the O at the same site of the perfect film. A film's spectrum would be the mean over all its O. The initial-state shifts aren't corrected for the charged defect's periodic images or background. In, Ga and Zn count as bonded to O within 2.65, 2.35 and 2.5 Å, and to H within 2.45, 2.2 and 2.25, and H to O within 1.3.", "film's_making": "The film is modelled by 7 cubic, periodic and stoichiometric cells of 174 atoms, with no surface and no hydrogen of their own. A learned potential cooled each from a melt, at 30 K/ps from 1,900 to 700 K, at no pressure. Most compositions were cooled more slowly, but those like this one then tend to crystallise. 1 more of this film's cells was dropped for beginning to crystallise. r²SCAN relaxed the cells to zero pressure, though a cube keeps a shear stress of about 1 GPa, and aged them: it put a vacancy (neutral, and +2) or a proton at each O, or a hydride beside each metal atom, relaxed, undid that and relaxed again, and kept any form that was over 0.04 eV lower with no O–O or metal–metal bond. A wider search can still find lower ones. A sputtered or ALD film isn't made so, and its structure may differ.", "known_errors": "At three sites in r²SCAN with a whole hole, a 3×3×3 mesh in place of the four k-points changed the cross-section by 1% on average, and moved the edge and peaks by at most 0.1 eV, though a faint peak can come or go. No larger cell was tried, and no second code has repeated a spectrum.", "lab_check": "Six measured peaks of crystalline β-Ga₂O₃, In₂O₃ and Mg(OH)₂ were compared with our nearest ones. On the scale that we had fixed beforehand, from the highest peaks of ZnO and MgO, r²SCAN's with a whole hole were 1.0 eV off on average, or 30% of the peaks' spacing, which misses our bar of 15%. That matched different peaks of MgO, so after seeing the spectra we set the scale here on ZnO alone. On it the miss is 0.5 eV (15%) with a whole hole in either functional, which is no fresh test. Half a hole does as well on the oxides, but gives no separate first peak in the hydroxide. The heights weren't checked, and we found no measured spectrum of a film like these or of a defect.", "series": "O K edges: added H atoms in amorphous In–Zn oxide (In:Zn = 5:1)", "cell": {"name": "cell 5, site 143", "atoms_with_no_defect": "In60 Zn12 O102", "side_Å": 13.24, "film's_density_g/cm³": 6.63}, "charge": "+1", "hydrogen_is": "a hydroxyl", "atoms_within_4_Å_of_the_defect_or_described_below,_by_their_numbers_in_this_cell,_xyz_in_Å": "H 174: 0.00 0.00 0.00; O 98: 0.84 0.02 0.49; Zn 67: 1.93 -1.41 -0.72; O 143: 0.24 -2.09 -1.43; In 15: 1.40 2.12 0.30; In 3: -0.11 -0.99 2.37; O 92: -0.45 2.55 -0.60; O 127: -2.02 -0.34 1.80; In 48: -1.73 1.51 -1.95; Zn 71: -0.27 -0.93 -3.02; O 131: 0.09 1.01 -3.04; O 163: -0.04 -2.89 1.53; Zn 60: -3.35 -0.60 0.47; O 155: -3.26 1.09 -0.55; In 38: -1.04 -3.35 -0.23; O 172: 3.06 -0.07 -1.73; O 102: -2.17 -0.42 -2.89; O 74: -0.16 0.84 3.54; O 147: 1.91 -1.52 2.99; O 166: 3.42 1.75 0.58; O 75: -3.03 -2.42 -0.38; In 34: 2.22 1.45 -2.95; O 158: 2.93 -2.65 0.49", "O": "atom 98", "is": "a hydroxyl's O", "neighbours_(and_how_many_O_each_metal_has)": "Zn at 2.17 Å (5 O), In at 2.19 Å (5 O), In at 2.34 Å (6 O); H at 0.969 Å", "from_the_defect_Å": 0.97, "in_the_perfect_film": "Zn at 1.93 Å (4 O), In at 2.05 Å (5 O), In at 2.13 Å (6 O)", "moved_from_there_Å": 0.15, "initial-state_shift_in_r²SCAN_eV": 1.32, "of_which_the_change_from_the_perfect_film_eV": 1.84, "absorption_in_the_perfect_film": {"cross-section_in_Mb_at_every_0.5_eV_from_528_eV": {"r²SCAN, whole hole": "0.00 0.00 0.00 0.01 0.03 0.08 0.17 0.29 0.42 0.54 0.67 0.77 0.91 1.03 0.86 0.69 0.72 0.72 0.68 0.71 0.66 0.55 0.56 0.59 0.60 0.61 0.56 0.47 0.41 0.33 0.28 0.28 0.26 0.23 0.23 0.23 0.24 0.27 0.30 0.31 0.30", "r²SCAN, half a hole": "0.00 0.00 0.01 0.03 0.07 0.12 0.21 0.31 0.40 0.51 0.61 0.70 0.96 1.08 0.91 0.84 0.84 0.81 0.87 0.93 0.80 0.71 0.73 0.77 0.82 0.80 0.70 0.61 0.51 0.41 0.38 0.34 0.30 0.28 0.27 0.26 0.28 0.30 0.32 0.31 0.32", "LAK, whole hole": "0.00 0.00 0.00 0.01 0.03 0.09 0.18 0.30 0.43 0.56 0.69 0.77 0.89 1.01 0.89 0.72 0.71 0.68 0.62 0.65 0.63 0.53 0.54 0.59 0.59 0.59 0.54 0.45 0.40 0.32 0.27 0.27 0.25 0.22 0.22 0.23 0.24 0.27 0.29 0.30 0.29"}, "peaks_in_eV_(and_Mb)": {"r²SCAN, whole hole": "534.5 (1.03), 536.2 (0.73), 537.6 (0.71), 540.4 (0.61)", "r²SCAN, half a hole": "534.4 (1.09), 537.4 (0.93), 540.2 (0.83)", "LAK, whole hole": "534.5 (1.02), 537.6 (0.66), 539.6 (0.59)"}, "edge_eV": {"r²SCAN, whole hole": 531.36, "r²SCAN, half a hole": 531.2, "LAK, whole hole": 531.33}, "mean_energy_eV": {"r²SCAN, whole hole": 538.02, "r²SCAN, half a hole": 538.21, "LAK, whole hole": 537.95}}, "absorption_with_the_defect": {"cross-section_in_Mb_at_every_0.5_eV_from_528_eV": {"r²SCAN, whole hole": "0.00 0.00 0.00 0.00 0.00 0.00 0.00 0.00 0.03 0.10 0.23 0.45 0.75 1.12 1.31 1.15 0.97 1.00 0.97 0.77 0.68 0.72 0.74 0.78 0.87 0.92 0.81 0.62 0.48 0.40 0.39 0.36 0.31 0.28 0.25 0.24 0.27 0.26 0.25 0.27 0.26", "r²SCAN, half a hole": "0.00 0.00 0.00 0.00 0.00 0.00 0.00 0.01 0.03 0.07 0.15 0.27 0.43 0.65 0.93 1.06 1.06 1.13 1.07 0.89 0.85 0.83 0.82 0.92 1.04 1.13 1.17 1.05 0.78 0.64 0.54 0.45 0.40 0.34 0.31 0.33 0.32 0.30 0.30 0.27 0.27", "LAK, whole hole": "0.00 0.00 0.00 0.00 0.00 0.00 0.00 0.00 0.03 0.13 0.29 0.51 0.79 1.14 1.30 1.11 0.92 0.92 0.98 0.83 0.69 0.70 0.71 0.72 0.79 0.85 0.78 0.61 0.48 0.40 0.37 0.37 0.32 0.29 0.26 0.24 0.25 0.25 0.24 0.26 0.26"}, "peaks_in_eV_(and_Mb)": {"r²SCAN, whole hole": "535.0 (1.31), 536.7 (1.01), 540.4 (0.92)", "r²SCAN, half a hole": "536.6 (1.14), 540.9 (1.17)", "LAK, whole hole": "534.9 (1.31), 536.9 (0.98), 540.5 (0.85)"}, "edge_eV": {"r²SCAN, whole hole": 533.05, "r²SCAN, half a hole": 533.43, "LAK, whole hole": 532.9}, "mean_energy_eV": {"r²SCAN, whole hole": 538.74, "r²SCAN, half a hole": 539.44, "LAK, whole hole": 538.67}}, "change_from_the_perfect_film_eV": {"edge": {"r²SCAN, whole hole": 1.69, "r²SCAN, half a hole": 2.23, "LAK, whole hole": 1.58}, "mean energy": {"r²SCAN, whole hole": 0.71, "r²SCAN, half a hole": 1.23, "LAK, whole hole": 0.72}}, "run_times": ["r²SCAN ground state, with core levels and field gradients, in VASP, 2 runs (174 to 175 atoms): 475 to 641 s each on 16 vCPUs (AMD EPYC).", "r²SCAN single point with a core hole, and its absorption at that density, in VASP, 2 runs (174 to 175 atoms): 1,517 to 2,949 s each on 16 vCPUs (AMD EPYC).", "r²SCAN single point with half a core hole, and its absorption at that density, in VASP, 2 runs (174 to 175 atoms): 1,653 to 2,240 s each on 16 vCPUs (AMD EPYC, Intel Xeon).", "LAK single point with a core hole, and its absorption at that density, in VASP, 2 runs (174 to 175 atoms): 1,576 to 4,444 s each on 16 vCPUs (AMD EPYC).", "LAK ground state, with core levels and field gradients, in VASP, 2 runs (174 to 175 atoms): 577 to 847 s each on 16 vCPUs (AMD EPYC)."]}